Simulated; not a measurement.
{"material": "amorphous Ti₆₅Zr₃₅ oxide", "family": "optical oxide films and glasses", "design": {"base": "Ti", "second": "Zr", "second_percent": 35, "third": null, "third_percent": 0, "fourth": null, "fourth_percent": 0}, "nominal_atomic_percent": {"O": 66.67, "Ti": 21.67, "Zr": 11.67}, "method": "The learned potential PET-MAD-S 1.6 cooled 6 melts of about 102 atoms (starting temperature 3200 to 4000 K) at 70 to 87 K/ps, with its pressure corrected to DFT's, to 45% of their starting temperature, and then to 300 K in a few ps. r²SCAN+rVV10 then relaxed each glass's atoms and volume at 0 K. Springs kept the hot anions from pairing. So fast a quench leaves more disorder than a real glass has, and the composition may really crystallise or unmix. VASP then calculated the cells in r²SCAN+rVV10 at one k-point, without spin. A cell counts as relaxed if no force is over 0.15 eV/Å. A learned potential proposes how the ions follow a strain or a field, and directions in which it slides are pinned. That can leave one cell's modulus a fifth too high. The moduli are Voigt's averages, an upper bound. Neighbours are counted within 1.32 times the cation's usual distance to its three nearest anions, and their means are over the cations. The mean bond length averages each kind of bond's median. The formation energy is from the elements' crystals and molecules, whose runs had their own cutoff and k-meshes, with no correction. The electrons' responses are plain r²SCAN's. The spectrum is of independent electrons on a finer mesh, with the empty bands raised by HSE06's shift. Tauc's line is fitted where α is 30,000 to 200,000 per cm, and no gap is given where it ends well below the cells' lowest transitions. The index is at 633 nm, from ε∞ in a finite field, with that spectrum's dispersion.", "check_against_measurements": {"summary": "Against measurements on dense films and bulk glasses of oxides and oxynitrides, this method's mean error, and its root-mean-square error in a change, were: density 1% low and 5% (45 cases); Young's modulus 18% low and 21% (29 cases); index 1% high and 3% (34 cases); dielectric constant κ 3% low and 37% (76 cases); Tauc gap 13% low and 23% (31 cases, and 1 with no value). Over amorphous materials of all sorts, they were 1% high and 2% for 50 bond lengths, and 1% high and 13% for 53 coordination numbers. No formation energy or thermal conductivity was compared.", "properties": {"density": {"bar": "met", "least_change_taken_as_resolved": "12%"}, "Young's modulus": {"bar": "missed, with an error in a change of 21% (23% among films), against a bar of 11% and 64% for predicting no change", "least_change_taken_as_resolved": "26%"}, "refractive index": {"bar": "missed, with an error in a change of 4.1% among films, against a bar of 3.5% and 19% for predicting no change", "least_change_taken_as_resolved": "7%"}, "dielectric constant κ": {"bar": "missed, with an error in a change of 37% (45% among films), against a bar of 15% and 90% for predicting no change", "least_change_taken_as_resolved": "57%"}, "Tauc gap": {"bar": "missed, with an error in a change of 23%, against a bar of 9% and 39% for predicting no change", "least_change_taken_as_resolved": "26%"}, "mean bond length": {"bar": "missed, with an error in a change of 2.7% among films, against a bar of 2% and 22% for predicting no change", "least_change_taken_as_resolved": "4%"}, "mean coordination number": {"bar": "missed, with an error in a change of 13% (15% among films), against a bar of 10% and 69% for predicting no change", "least_change_taken_as_resolved": "17%"}}}, "known_limit": "In the comparison with measurements, five of nine films with much La or Zr had a calculated κ of 1.6 to 1.8 times the measured one, though two of LaLuO₃ had a third too little. So a rise in κ that comes from adding either may not be real.", "density_g_per_cm3": {"mean": 4.525, "standard_error": 0.046, "cells": 5}, "youngs_modulus_gpa": {"mean": 129.151, "standard_error": 3.736, "cells": 5}, "refractive_index": {"mean": 2.351, "standard_error": 0.01, "cells": 4}, "static_dielectric_constant": {"mean": 29.334, "standard_error": 1.339, "cells": 4}, "tauc_gap_ev": {"mean": 4.131, "standard_error": 0.019, "cells": 4}, "mean_coordination": {"mean": 6.012, "standard_error": 0.032, "cells": 5}, "mean_bond_length_angstrom": {"mean": 2.023, "standard_error": 0.002, "cells": 5}, "formation_energy_ev_per_atom": {"mean": -3.421, "standard_error": 0.005, "cells": 5}, "reuss_lower_bound_on_youngs_modulus_gpa": 106.193, "neighbours": {"O": {"Ti": {"number": 1.82, "median_distance_angstrom": 1.944}, "Zr": {"number": 1.186, "median_distance_angstrom": 2.143}}, "Ti": {"O": {"number": 5.591, "median_distance_angstrom": 1.944}}, "Zr": {"O": {"number": 6.797, "median_distance_angstrom": 2.143}}}, "spectrum": {"note": "Near and below the gap it includes the defect states that so fast a quench leaves.", "photon_energy_ev": [3.1, 3.6, 4.1, 4.6, 5.1, 5.6, 6.1, 6.6, 7.1], "epsilon_2": [0.0, 0.0, 0.03, 0.871, 3.444, 5.473, 6.093, 6.092, 5.987]}, "notes_on_the_results": {"remarks": ["Cell 6 gave no relaxation. The relaxation stalled.", "HSE06's highest filled and lowest empty levels at Γ, which may be a defect's, lie 3.88, 4.19, 4.18, 4.09 eV apart in the cells. It puts the six levels on each side of the gap 1.18 eV further apart, on average, than r²SCAN does.", "Tauc's line is fitted to the cells' mean r²SCAN spectrum of independent electrons, raised by that much, where α is 30,000 to 200,000 cm⁻¹. α first reaches 10,000 cm⁻¹ at 4.30 eV and 100,000 cm⁻¹ at 4.70 eV.", "The cells' own indices are 2.326, 2.356, 2.373, 2.350, and those cells' mean density is 4.563 g/cm³."]}, "run_times": ["melt and quench on the learned potential PET-MAD-S 1.6 (with VASP's single points, to correct its pressure), 6 runs (99 to 102 atoms): 3,417 to 8,942 s each on 4 vCPUs (AMD EPYC, Intel Xeon).", "r²SCAN+rVV10 relaxation in VASP, 6 runs (99 to 102 atoms): 613 to 14,910 s each on 16 vCPUs (AMD EPYC).", "r²SCAN response to a field in VASP, 4 runs (99 to 102 atoms): 1,017 to 1,899 s each on 16 vCPUs (AMD EPYC, Intel Xeon).", "r²SCAN+rVV10 force constants in VASP, 4 runs (99 to 102 atoms): 843 to 1,185 s each on 16 vCPUs (AMD EPYC, Intel Xeon).", "r²SCAN+rVV10 elastic constants in VASP, 5 runs (99 to 102 atoms): 1,346 to 3,847 s each on 16 vCPUs (AMD EPYC, Intel Xeon).", "HSE06 levels in VASP, 4 runs (99 to 102 atoms): 224 to 323 s each on 16 vCPUs (AMD EPYC, Intel Xeon).", "r²SCAN optical spectrum in VASP, 4 runs (99 to 102 atoms): 672 to 997 s each on 16 vCPUs (AMD EPYC, Intel Xeon)."]}